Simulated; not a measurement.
{"formula": "Ag5AlF8", "space_group": "I-4", "property": "effective masses", "method": {"name": "r²SCAN without spin–orbit coupling or phonons, as the bare bands' conductivity masses, averaged over each edge's carriers at 300 K", "program": "The DFT code and BoltzTraP2 26.3.1"}, "notes": ["A carrier's mass is the harmonic mean over directions.", "The distance to the next band is the least at one k-point, among the states within 0.1 eV of the edge.", "A density-of-states mass gives the effective density of states at 300 K, and can lie under the conductivity mass where a band isn't parabolic.", "Coordinates of k are in the reciprocal axes of the conventional cell.", "The remaining notes are on the crystal's structure and ground state.", "r²SCAN puts Cu's and Ag's filled d levels too high, so such a compound's gap is typically 1 to 2 eV too narrow, and can close."], "caution": "Some of these results are doubtful; see the notes after them.", "values": {"electron_mass_mₑ": 0.55, "electron_masses_by_direction_mₑ": {"in the ab plane": 0.51, "along c": 0.64}, "electron_density_of_states_mass_mₑ": 0.55, "effective_density_of_conduction_states_at_300_K_per_cm3": 1e+19, "conduction_bottom_at": "Γ", "distance_to_the_next_conduction_band_eV": 3.33, "hole_mass_mₑ": 14, "hole_masses_by_direction_mₑ": {"in the ab plane": 12, "along c": 18}, "hole_density_of_states_mass_mₑ": 11, "effective_density_of_valence_states_at_300_K_per_cm3": 9.7e+20, "valence_top_at": "near k = (0, 0, 0.65)", "distance_to_the_next_valence_band_eV": 0.32}, "structure": {"cell": {"a": 9.097, "c": 5.408}, "sites": [["Ag", "2a", 0, 0, 0], ["Ag", "8g", 0.1664, 0.2461, 0.7502], ["Al", "2c", 0, 0.5, 0.25], ["F", "8g", 0.0309, 0.6491, 0.4342], ["F", "8g", 0.0638, 0.7582, 0.9661]], "relaxed_in": "r²SCAN", "starting_structure": "a calculated one from the Alexandria database"}, "ground_state": {"method": "r²SCAN", "program": "dft", "energy_above_hull_meV_per_atom": 146, "magnetic_order": "none"}, "notes_on_the_results": {"notes": ["The gap of these bands, 0.86 eV, is well under HSE06's with spin–orbit coupling, 2.21, so their edges may be other states than the real ones, or have other shapes.", "The remaining notes are on the crystal's structure and ground state.", "The crystal's relaxation moved far from the starting structure."], "on_the_method": {"known_error": "We have no test on bands as narrow as its holes', whose masses depend strongly on the functional, and whose real carriers often hop as small polarons."}}, "run_times": {"this_property": ["r²SCAN single point with band energies (14 atoms, 96 k-points, bands at 42 k-points): 20 s on 4 vCPUs (AMD EPYC).", "r²SCAN single point with band energies, 4 runs (14 atoms, 96 k-points): from 11 s (bands at 76 k-points) to 32 s (bands at 320 k-points) on 16 vCPUs (AMD EPYC), summing to 78 s.", "BoltzTraP2, band interpolation and Boltzmann transport (14 atoms, 3 bands, 221 irreducible k-points): 4 s on 4 vCPUs (AMD EPYC).", "Together these used 22 vCPU-minutes."]}}